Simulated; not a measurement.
{"material": "P6₃/mmc Os(0001) on Cmcm Hf₃AlN(001)", "family": "joints between two conductors", "design": {"substrate": "Hf3AlN", "film": "Os", "fit": 1}, "method": "One abrupt interface between two stoichiometric slabs in vacuum, at 0 K, with the film strained to the substrate. Indices are on the axes of each space group's standard setting. Each crystal was relaxed beforehand in r²SCAN+rVV10 in VASP. The learned potential PET-MAD ranked its faces and endings, and with D3 chose the arrangement, and but for magnetic metals and some other magnets set the film's thinning and inner displacements and each slab's far face, which DFT holds as they are. r²SCAN+rVV10 in our DFT code (PAW, 480 eV, dipole correction) relaxed up to 6 Å on each side of the interface, and the same atoms of each slab alone, for up to three pairs of endings. The values are those of the pair with the highest work of separation less the cost of its two cuts, which is the potential's less what the bare slabs gain in DFT.", "check_against_measurements": {"summary": "The works were compared with published values for 30 pairs. The 6 pairs of solid elements, whose values rest on estimated surface energies, were 0.27 J/m² off (root mean square), but the 24 of a metal on a carbide, nitride or boride, mostly measured as liquid drops and then raised by 28% (the median by which the solid metals' calculated surface energies exceed their liquids' measured surface tensions), were 1.3 J/m² too high on average, and their differences hardly beat predicting none (1.15 against 1.26 J/m²). The work functions of 41 faces, nearly all of elements, were 0.31 eV off, and 0.11 eV too low on average. Works between other compounds, and the distance, are unchecked. About a fifth of the library was added after this comparison: most of its magnets, ordered alloys and semimetals, every crystal of over 24 atoms, and those with Pr, Nd or a noble gas.", "properties": {"work of separation": {"bar": "missed, with an error in a change of 1.18 J/m², against a bar of 0.45 and 1.44 for predicting no change", "least_change_taken_as_resolved": "1.45 J/m²"}, "contact potential": {"bar": "missed, with an error in a change of 0.41 eV, against a bar of 0.30 and 0.82 for predicting no change", "least_change_taken_as_resolved": "0.45 eV"}}}, "warnings": ["Nothing tests how far the two crystals would react in time, or whether this interface could be grown. Other faces, endings or oxygen contents can give very different values."], "substrate": {"formula": "Hf3AlN", "space_group": "Cmcm", "lattice_lengths_A": [3.295, 11.325, 8.834], "face": "(001)", "cells_in_the_ending": 1, "outer_planes_before_relaxing": "HfAl, Hf at 1.8 Å, N at 2.2 Å, Hf at 2.6 Å", "on_the_relaxed_bare_face": "each element's outermost atom lies at a depth of 0.0 Å for Al, 0.3 Å for Hf and 2.4 Å for N", "bare_work_function_eV": 4.04}, "film": {"formula": "Os", "space_group": "P6_3/mmc", "lattice_lengths_A": [2.728, 2.728, 4.315], "face": "(0001)", "cells_in_the_ending": 1, "outer_planes_before_relaxing": "Os, Os at 2.2 Å", "note": "The lattice lengths are the unstrained crystal's, and the bare levels the strained film's.", "bare_work_function_eV": 5.27}, "fit": "8 cells of Os(0001) on 3 of Hf₃AlN(001), with [14-50] along [310], in 56.0 Å² and 93 atoms; the film is strained by +4.6% and +3.8% in the plane and −1.8% along its normal", "values": {"work_of_separation_J_per_m2": 4.78, "shortest_distance_across_A": 2.46, "contact_potential_eV": 1.23}, "standard_errors": {}, "definitions": {"work_of_separation_J_per_m2": "The energy to part the interface into two relaxed slabs, with the film still strained.", "shortest_distance_across_A": "The shortest distance between an atom of the substrate and one of the film.", "contact_potential_eV": "The film's work function less the substrate's, on the bare faces that join."}, "search": ["the learned potential PET-MAD, with D3's dispersion, relaxed 32 placings of 2 pairs of endings, and has a work of separation of 4.84 J/m² for this one", "Hf₃AlN ends, before relaxing and in one cell of its face, in HfAl, Hf at 1.8 Å, N at 2.2 Å, Hf at 2.6 Å", "Os ends, before relaxing and in one cell of its face, in Os, Os at 2.2 Å"], "other_endings": ["in the same DFT with Hf₃AlN ending in Hf, N at 0.4 Å, Hf at 0.7 Å, HfAl at 2.6 Å, which ranks 0.36 J/m² behind: contact potential +1.60 eV and work of separation 4.41 J/m², with a bare work function of 3.66 eV for Hf₃AlN and Os–N nearest across (its joined cell's furthest atom, of Hf, moved 0.55 Å)"], "bonding": "shortest distance across 2.46 Å (Os–Al, the film's atom first); contacts within 1.17 times their covalent radii and 0.7 Å of both atoms' shortest: Os–Al 16.1 per nm² at 2.46–3.07 Å, Os–Hf 16.1 per nm² at 2.59–3.30 Å", "structure": {"cell_A": [[4.942, 5.663, 0.0], [-4.942, 5.663, 0.0], [0.0, 0.0, 38.4]], "symbols": "Hf N Hf Hf Al Hf N Hf Hf Al Hf N Hf Hf Al Hf N Hf Hf Al Hf N Hf Hf Al Hf N Hf Hf Al Hf N Hf Hf Al Hf N Hf Hf Al Hf N Hf Hf Al Os Os Os Os Os Os Os Os Os Os Os Os Os Os Os Os Os Os Os Os Os Os Os Os Os Os Os Os Os Os Os Os Os Os Os Os Os Os Os Os Os Os Os Os Os Os Os Os", "substrate_atoms": 45, "positions_from_the_learned_potential_A": [[-3.29, 4.18, 7.16], [-1.65, 5.6, 7.32], [-0.0, 7.09, 7.76], [0.0, 10.86, 9.65], [1.65, 8.51, 9.63], [-0.0, 7.13, 11.5], [-1.65, 5.66, 11.85], [-3.29, 4.21, 12.22], [1.65, 6.15, 14.07], [-0.02, 8.47, 14.07], [-3.29, 4.17, 15.96], [-1.64, 5.65, 16.24], [-0.05, 7.15, 16.6], [0.07, 10.79, 18.45], [1.58, 8.38, 18.69], [3.3, 4.18, 7.16], [-0.0, 11.26, 7.32], [-3.3, 7.09, 7.76], [1.65, 5.2, 9.65], [-1.64, 8.51, 9.63], [-3.3, 7.13, 11.5], [0.0, 0.0, 11.85], [3.29, 4.21, 12.22], [-1.64, 6.11, 14.05], [1.65, 2.8, 14.07], [3.27, 4.22, 15.98], [4.93, 5.65, 16.24], [-3.29, 7.07, 16.55], [1.61, 5.47, 18.5], [-1.88, 8.46, 18.59], [0.0, 4.18, 7.16], [1.65, 5.6, 7.32], [3.29, 7.09, 7.76], [-1.65, 5.2, 9.65], [0.01, 2.84, 9.63], [3.29, 7.13, 11.5], [1.65, 5.66, 11.85], [0.0, 4.21, 12.22], [-0.0, 0.45, 14.05], [-1.62, 2.81, 14.08], [0.03, 4.2, 15.98], [1.65, 5.71, 16.25], [3.34, 7.16, 16.62], [-1.7, 5.06, 18.46], [0.29, 2.77, 18.62], [-1.62, 4.29, 31.24], [-3.26, 4.29, 29.21], [-1.61, 4.29, 27.08], [-3.26, 4.3, 24.96], [-1.6, 4.34, 22.83], [-3.27, 4.26, 20.74], [0.86, 2.87, 31.24], [-0.79, 2.87, 29.21], [0.86, 2.87, 27.08], [-0.78, 2.89, 24.96], [0.82, 2.82, 22.79], [-0.94, 2.9, 20.74], [0.86, 8.53, 31.24], [-0.79, 8.53, 29.21], [0.86, 8.54, 27.08], [-0.8, 8.53, 24.96], [0.87, 8.53, 22.89], [-0.68, 8.59, 20.75], [3.33, 7.12, 31.24], [1.68, 7.12, 29.21], [3.33, 7.12, 27.08], [1.68, 7.11, 24.97], [3.34, 7.15, 22.9], [1.71, 7.06, 20.83], [-4.09, 5.7, 31.24], [4.15, 5.7, 29.21], [-4.08, 5.7, 27.08], [4.17, 5.7, 24.96], [-4.08, 5.72, 22.8], [4.02, 5.77, 20.79], [0.86, 5.7, 31.24], [-0.79, 5.7, 29.21], [0.86, 5.7, 27.08], [-0.8, 5.72, 24.95], [0.88, 5.65, 22.87], [-0.7, 5.81, 20.77], [3.33, 4.29, 31.24], [1.68, 4.29, 29.21], [3.33, 4.29, 27.08], [1.68, 4.25, 24.96], [3.35, 4.29, 22.84], [1.74, 4.16, 20.75], [-1.62, 7.12, 31.24], [-3.26, 7.12, 29.21], [-1.61, 7.12, 27.08], [-3.27, 7.12, 24.95], [-1.66, 7.15, 22.8], [-3.26, 7.04, 20.53]], "relaxed_positions_A": [[-3.29, 4.18, 7.16], [-1.65, 5.6, 7.32], [-0.0, 7.09, 7.76], [0.0, 10.86, 9.65], [1.65, 8.51, 9.63], [-0.0, 7.13, 11.5], [-1.65, 5.66, 11.85], [-3.29, 4.21, 12.22], [1.65, 6.17, 14.08], [-0.02, 8.48, 14.08], [-3.29, 4.18, 15.98], [-1.62, 5.64, 16.24], [-0.05, 7.14, 16.62], [0.07, 10.78, 18.48], [1.55, 8.37, 18.73], [3.3, 4.18, 7.16], [-0.0, 11.26, 7.32], [-3.3, 7.09, 7.76], [1.65, 5.2, 9.65], [-1.64, 8.51, 9.63], [-3.3, 7.13, 11.5], [0.0, 0.0, 11.85], [3.29, 4.21, 12.22], [-1.64, 6.13, 14.06], [1.65, 2.8, 14.07], [3.28, 4.21, 15.99], [4.92, 5.65, 16.25], [-3.29, 7.08, 16.59], [1.63, 5.46, 18.54], [-1.86, 8.42, 18.63], [0.0, 4.18, 7.16], [1.65, 5.6, 7.32], [3.29, 7.09, 7.76], [-1.65, 5.2, 9.65], [0.01, 2.84, 9.63], [3.29, 7.13, 11.5], [1.65, 5.66, 11.85], [0.0, 4.21, 12.22], [0.0, 0.47, 14.07], [-1.63, 2.81, 14.09], [0.02, 4.2, 15.98], [1.65, 5.68, 16.24], [3.34, 7.16, 16.66], [-1.7, 5.04, 18.48], [0.28, 2.77, 18.65], [-1.63, 4.29, 31.23], [-3.27, 4.29, 29.2], [-1.62, 4.29, 27.07], [-3.27, 4.3, 24.93], [-1.61, 4.34, 22.85], [-3.26, 4.26, 20.79], [0.84, 2.87, 31.23], [-0.8, 2.87, 29.2], [0.85, 2.87, 27.07], [-0.79, 2.89, 24.95], [0.83, 2.82, 22.82], [-0.92, 2.91, 20.8], [0.84, 8.53, 31.23], [-0.8, 8.53, 29.2], [0.85, 8.54, 27.07], [-0.8, 8.53, 24.94], [0.86, 8.53, 22.89], [-0.7, 8.61, 20.8], [3.32, 7.12, 31.23], [1.67, 7.12, 29.2], [3.32, 7.12, 27.07], [1.67, 7.11, 24.95], [3.33, 7.14, 22.92], [1.71, 7.05, 20.86], [-4.1, 5.7, 31.23], [4.14, 5.7, 29.2], [-4.09, 5.71, 27.07], [4.16, 5.7, 24.95], [-4.1, 5.72, 22.82], [4.02, 5.77, 20.8], [0.84, 5.7, 31.23], [-0.8, 5.7, 29.2], [0.85, 5.71, 27.07], [-0.8, 5.73, 24.94], [0.86, 5.66, 22.88], [-0.73, 5.8, 20.79], [3.32, 4.29, 31.23], [1.67, 4.29, 29.2], [3.32, 4.29, 27.07], [1.67, 4.26, 24.93], [3.34, 4.29, 22.86], [1.73, 4.17, 20.78], [-1.63, 7.12, 31.23], [-3.27, 7.12, 29.2], [-1.62, 7.12, 27.07], [-3.27, 7.11, 24.94], [-1.65, 7.14, 22.83], [-3.25, 7.03, 20.61]], "largest_force_eV_per_A": 0.062}, "run_times": ["structure search with the learned potential PET-MAD and D3 (93 atoms): 163 s on 16 vCPUs (AMD EPYC).", "r²SCAN+rVV10 relaxation of a slab in our DFT code, 5 runs (45 to 93 atoms): 23 to 138 s each on 16 vCPUs (AMD EPYC).", "r²SCAN+rVV10 single point of a slab in our DFT code, 5 runs (45 to 93 atoms): 25 to 191 s each on 16 vCPUs (AMD EPYC, Intel Xeon)."]}